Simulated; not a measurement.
{"formula": "Ba3PN", "space_group": "Pmc2_1", "property": "orbital make-up of the electronic states", "method": {"name": "r²SCAN+rVV10, with Löwdin's projections of the states", "program": "our DFT code", "known_error": "In our tests on 61 crystals, our DFT code and VASP agreed within 0.05 eV on a centre and 1 point on a share nine times in ten, but another choice of orbitals often changes a share by 10 to 60% of itself, and typically moves a centre by 0.1 eV, or by 0.3 for an early metal's d and 0.7 for a metal's p."}, "notes": ["Our DFT code projects the states on free atoms' orbitals, made orthogonal by Löwdin's method, and our own script averages over energy, so counts and shares are approximate.", "A shell's centre is the mean energy of the middle 80% of its filled states, over all its element's atoms, and its marks are the means around their 10% and 90% points. Its count includes its share of the bonds, so a formally empty shell has one too.", "What a shell has below the lowest energy that is counted, as in the 2s bands of N, O and F, is left out, so its count can be short.", "Energies are from the valence-band top, and states are counted down to −12 eV, or −17 for Ba 5p. A shell may have gaps between its marks, so its centre is a mean and needn't be a level. Weight in a distant band can pull a mark far out, and the centre too.", "The shares of the highest filled and the lowest empty state are means over any states that are degenerate with them. Those within 0.3 eV can differ, since a flatter band nearby can outweigh that state.", "The rest of the states lies in shells that aren't named, such as most elements' outer s, or in no orbital, as between the atoms. Most metals' empty p shells aren't projected on, so their neighbours' counts and shares take in part of that weight.", "The empty d shell of Ba is projected on for the shares, and not for the counts.", "The d shell of Ba is wide enough to take in part of the neighbours' states, so its weight in the filled states can be too high.", "These states are calculated without spin–orbit coupling, which would split Ba 5p.", "The remaining notes are on the crystal's structure and ground state.", "The gap in r²SCAN+rVV10 is typically 20 to 30% too narrow, by our tests."], "values": {"filled_shells": {"Ba 5p": {"electrons_per_atom": 6.0, "centre_eV": -12.99, "lower_mark_eV": -13.9, "upper_mark_eV": -11.9}, "P 3p": {"electrons_per_atom": 4.8, "centre_eV": -1.13, "lower_mark_eV": -1.7, "upper_mark_eV": -0.7}, "N 2p": {"electrons_per_atom": 4.7, "centre_eV": -0.82, "lower_mark_eV": -1.6, "upper_mark_eV": -0.2}}, "shares_within_0.3_eV_of_the_valence_band_top_percent": {"N 2p": 68, "Ba 5d": 18, "P 3p": 5, "the rest": 9}, "shares_within_0.3_eV_of_the_conduction_band_bottom_percent": {"Ba 5d": 87, "P 3p": 2, "N 2p": 2, "the rest": 9}, "shares_of_the_highest_filled_state_percent": {"N 2p": 73, "Ba 5d": 15, "P 3p": 4, "the rest": 8}, "shares_of_the_lowest_empty_state_percent": {"Ba 5d": 90, "the rest": 9}}, "structure": {"cell": {"a": 5.179, "b": 7.78, "c": 7.654}, "sites": [["Ba", "2a", 0, 0.0741, 0], ["Ba", "2a", 0, 0.4216, 0.396], ["Ba", "2b", 0.5, 0.2279, 0.6892], ["P", "2b", 0.5, 0.1958, 0.2494], ["N", "2a", 0, 0.2879, 0.7473]], "relaxed_in": "r²SCAN+rVV10", "starting_structure": "a calculated one from the Alexandria database"}, "ground_state": {"method": "r²SCAN+rVV10", "program": "our DFT code", "energy_above_hull_meV_per_atom": 40, "magnetic_order": "none"}, "notes_on_the_results": {"notes": ["The highest energy at which Ba 5p holds most of the states is −12.23 eV, and the next band begins 0.85 eV above that.", "The remaining notes are on the crystal's structure and ground state.", "The crystal lies 40 meV per atom above another structure of this formula, one from our own calculations in space group P2_1/c."]}, "run_times": {"this_property": ["Our DFT code, r²SCAN+rVV10 single point with density of states, 2 runs (10 atoms, 80 k-points, 616-point k-mesh for the density of states): 35 to 38 s each on 16 vCPUs (AMD EPYC).", "Of these, the runs added for the analysis of the shells (methods run: r²SCAN+rVV10) used 10 vCPU-minutes.", "Of these, the runs added for the analysis of the band edges (methods run: r²SCAN+rVV10) used 9.3 vCPU-minutes.", "A calculation may also rest on runs that weren't added for it."]}}